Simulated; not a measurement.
{"subject": "Diffusion of one Ir adatom on bare MgO(100)", "series": ["Adatoms on bare MgO(100), in which the adatom changes", "Ir adatoms on bare faces of compounds and semiconductors, in which the substrate changes"], "substrate": "The cell has Mg₄₈O₄₈ and one adatom, in 11.87 × 11.87 Å at 90°, and is 19.7 Å high. The slab was cut from the bulk crystal, with 3 planes, of which the lowest is held. Its back is bare. Its lattice constants are r²SCAN+rVV10's. The clean slab was relaxed in each semilocal method, also from one random shake, which found nothing lower by over 0.02 eV.", "method": {"r²SCAN+rVV10": "Plane-wave PAW in the DFT code, with a cutoff of 570 eV (the middle of a smooth one), 2 × 2 k-points shifted off Γ, Gaussian smearing of 0.01 eV extrapolated to zero, and a dipole correction. Spin is collinear, with a free moment. Each site and saddle is converged to 0.03 eV/Å on DFT's own forces, and each saddle's DFT curvature along its path is negative or nearly zero, unless a doubt says otherwise. Forces had an SCF tolerance of 1e-6 eV an atom, which is looser than the default. Each energy had the default, and the program's search for lower electronic states.", "rev-vdW-DF2": "Converged in the same way in the same cell, with a cutoff of 510 eV. Its points began at r²SCAN+rVV10's, and it had no search of its own for other sites or paths.", "PBEsol": "Converged in the same way in the same cell, with a cutoff of 510 eV. Its points began at r²SCAN+rVV10's, and it had no search of its own for other sites or paths.", "HSE06+D3(BJ)": "Single points on r²SCAN+rVV10's structures, at 510 eV, with the search for lower electronic states. D3 has its published weights, under which its coefficients can jump along a path, so the barriers are HSE06's without it. Only each route's highest saddle was repeated.", "search": "The learned potential PET-MAD-S v1.6.0, corrected to this case's 13 r²SCAN+rVV10 points, proposed the structures. From 6 unlike places it found 1 site and traced 1 path between sites. Exchange with the surface's atoms isn't covered. Every energy here is DFT's, but which sites a saddle joins, and the stability of each point in other directions, rest on that corrected potential. Routes that stop at a minimum beneath the surface weren't sought.", "left_out": "The energies have no zero-point or thermal part, and no spin–orbit coupling. The cell is neutral, and the surface has no defects but those named."}, "known_errors": ["Against 87 measured barriers on flat faces, mostly of metals, r²SCAN+rVV10's median error is 26% (0.08 eV), more often too high than too low, which misses our mark of 20%. Between cases that share an adatom or a substrate and differ by over 0.1 eV, it has the right order in 169 of 186 pairs, with a mean error of 47% of the mean difference. The measurements have errors too, and those of different laboratories sometimes differ severalfold. Only 9 of them aren't on metals (Ge(001), Si(001), TiO2(110), graphene), and there the median error is 31% (0.09 eV), or 26% in PBEsol.", "Against 26 measured adsorption energies of metal atoms, nearly all on metals, r²SCAN+rVV10's median error is 26% (0.53 eV; always guessing the measured median gives 15%), and it binds too strongly in 21. That misses our mark of 10%.", "A harder search from other starts, begun on another potential, was made for 19 random cases of this sort (4 slower ones, on the less symmetric faces above all, had not ended, and may do worse). It changed 1 of 18 barriers by over 0.03 eV (+0.12 eV), and 3 more had a value in only one of the searches. Rearranged structures are only met by chance, and it met one over 0.1 eV below the usual search's lowest in 4 of those cases. In one its lowest site was 0.1 eV (3%) lower.", "Thicker or wider slabs of this sort weren't tried with an adatom."], "meanings": "An adsorption energy is from the clean slab and the free atom, and is negative where the atom binds. A barrier for hopping is the highest saddle on the lowest route that was found from the adatom's lowest site to a copy of it, less that site's energy. A structure counts as rearranged, and not as a site, if an atom of the slab has left its place, or if the adatom lies over 2 Å below where it would touch the slab from above (by covalent radii).", "doubts": ["Some of these results are doubtful; see the notes after them."], "energies_eV": {"barrier for hopping, in the easiest direction": {"r²SCAN+rVV10": 0.57, "rev-vdW-DF2": 0.81, "PBEsol": 0.661, "HSE06": 0.649}, "adsorption energy": {"r²SCAN+rVV10": -2.081, "rev-vdW-DF2": -2.182, "PBEsol": -2.415, "HSE06+D3(BJ)": -2.062}}, "agreement_between_methods": ["The barrier for hopping spans 0.240 eV among these 4 methods, or 36% of their mean size.", "The adsorption energy spans 0.353 eV among these 4 methods, or 16% of their mean size.", "They agree on the sign of each energy that more than one of them gives."], "rates_per_second": {"about": "At 25, 100, 250 and 400 °C, for crossing one copy of that saddle from the site that its barrier counts from, by transition-state theory with no tunnelling or recrossing. Every method takes r²SCAN+rVV10's prefactors, which treat the adatom alone, on a held slab, as a quantum harmonic oscillator. The prefactors haven't been checked against measurements, and an error of 0.1 eV in a barrier changes a rate 49-fold at 25 °C and 5.6-fold at 400 °C.", "hopping, in the easiest direction": {"prefactor": "1.3e12, 1.3e12, 1.3e12, 1.3e12 (from vibrations of 1.2, 1.2 and 5.1 THz at the site, and 2.1 and 2.8 THz across the saddle)", "r²SCAN+rVV10": "3.0e2, 2.6e4, 4.2e6, 6.9e7", "rev-vdW-DF2": "2.6e-2, 1.5e1, 2.0e4, 1.1e6", "PBEsol": "8.7e0, 1.5e3, 5.5e5, 1.4e7", "HSE06": "1.4e1, 2.2e3, 7.2e5, 1.8e7", "fastest_over_slowest": "1.1e4, 1.7e3, 2.1e2, 63"}}, "routes_in_r²SCAN+rVV10": {"barrier for hopping, in the easiest direction": "Routes of this height span the whole plane. On the corrected potential one of them has 1 move, of 3.0 Å, and advances by (-3.0, 0.0) Å."}, "sites_and_saddles_in_r²SCAN+rVV10": {"lowest site": {"nearest_neighbours_A": "1 O at 1.98, 4 Mg at 2.92", "height_over_the_clean_slab's_outermost_atom_A": 1.96, "most_displaced_atom_of_the_slab": "Mg, by 0.08 Å", "adatom's_Bader_charge_e": -0.35, "adatom's_Hirshfeld_moment_muB": 1.0, "cell's_moment_muB": 1.0, "highest_filled_and_lowest_empty_level_at_the_sampled_k_points_from_the_vacuum_eV": {"r²SCAN+rVV10": [-4.46, -3.37], "HSE06+D3(BJ)": [-5.07, -2.51]}, "atoms_around_the_adatom_A": "Ir 0.00 0.00 0.00; O 0.00 0.00 -1.98; Mg -1.53 1.53 -1.96; Mg 1.53 1.53 -1.96; Mg -1.53 -1.53 -1.96; Mg 1.53 -1.53 -1.96; O 0.00 2.97 -1.97; O 0.00 -2.98 -1.98; O 2.98 0.00 -1.98; O -2.97 0.00 -1.98; Mg 0.00 0.00 -4.11"}, "saddle of the hop": {"energy_over_the_lowest_site_eV": 0.57, "nearest_neighbours_A": "2 O at 2.46, 2 Mg at 2.61", "height_over_the_clean_slab's_outermost_atom_A": 2.02, "most_displaced_atom_of_the_slab": "Mg, by 0.11 Å", "adatom's_Bader_charge_e": -0.29, "adatom's_Hirshfeld_moment_muB": 2.65, "cell's_moment_muB": 3.0, "highest_filled_and_lowest_empty_level_at_the_sampled_k_points_from_the_vacuum_eV": {"r²SCAN+rVV10": [-4.66, -3.51], "HSE06+D3(BJ)": [-4.8, -2.7]}, "adatom's_rough_share_of_the_motion_along_the_path": 0.81, "atoms_around_the_adatom_A": "Ir 0.00 0.00 0.00; O 1.47 0.00 -1.97; O -1.47 0.00 -1.97; Mg -0.01 -1.60 -2.07; Mg 0.00 1.60 -2.07; Mg 2.97 1.50 -2.04; Mg -2.98 -1.50 -2.04; Mg 2.98 -1.50 -2.04; Mg -2.98 1.50 -2.04; O 1.49 -2.99 -2.05; O -1.50 2.99 -2.05; O 1.49 2.99 -2.06; O -1.50 -2.99 -2.06"}}, "clean_surface": {"band_edges_on_a_Γ_centred_2x2_mesh_from_the_vacuum_eV": {"r²SCAN+rVV10": [-5.46, -1.36], "HSE06+D3(BJ)": [-6.11, -1.22]}, "the_same_at_the_k_points_of_the_adatom's_runs,_which_can_miss_the_edges": {"r²SCAN+rVV10": [-5.54, -1.15], "HSE06+D3(BJ)": [-6.19, -1.01]}}, "free_atom": {"moment_muB": {"r²SCAN+rVV10": 3.0, "rev-vdW-DF2": 3.0, "PBEsol": 3.0, "HSE06+D3(BJ)": 3.0}}, "notes_on_the_results": {"doubts": ["In r²SCAN+rVV10, rev-vdW-DF2 and HSE06+D3(BJ) the spin differs between a site and its saddle. The barrier assumes that it changes freely, and a crossing of the two states elsewhere on the path could lie higher."]}, "run_times": ["r²SCAN+rVV10 relaxation of a clean slab (96 atoms): 101 s on 16 vCPUs (AMD EPYC).", "search for sites and paths on the learned potential PET-MAD-S v1.6.0 (97 atoms): 70 s on 8 vCPUs (AMD EPYC).", "r²SCAN+rVV10 single points that steer the search in the DFT code, 2 runs (97 atoms): 448 to 1,509 s each on 16 vCPUs (AMD EPYC, Intel Xeon).", "search for sites and paths on the learned potential PET-MAD-S v1.6.0, corrected to the DFT points so far, 2 runs (97 atoms): 163 to 245 s each on 8 vCPUs (AMD EPYC).", "r²SCAN+rVV10 points that settle a minimum, and its search for lower states, in the DFT code (97 atoms): 1,537 s on 16 vCPUs (AMD EPYC).", "r²SCAN+rVV10 points that settle a saddle, and its search for lower states, in the DFT code (97 atoms): 1,464 s on 16 vCPUs (AMD EPYC).", "r²SCAN+rVV10 single point of a clean slab, with the search for lower states, in the DFT code (96 atoms): 78 s on 16 vCPUs (AMD EPYC).", "r²SCAN+rVV10 states of a free atom in the DFT code (1 atoms): 242 s on 8 vCPUs (AMD EPYC).", "r²SCAN+rVV10 single point of a clean slab, for its band edges, in the DFT code (96 atoms): 11 s on one H200.", "r²SCAN+rVV10 single points for the adatom's vibrations in the DFT code, 2 runs (97 atoms): 462 to 728 s each on 16 vCPUs (AMD EPYC, Intel Xeon).", "rev-vdW-DF2 relaxation of a clean slab, 2 runs (96 atoms): 23 to 86 s each on 16 vCPUs (AMD EPYC).", "rev-vdW-DF2 single point of a clean slab, with the search for lower states, in the DFT code (96 atoms): 56 s on 16 vCPUs (AMD EPYC).", "rev-vdW-DF2 states of a free atom in the DFT code (1 atoms): 81 s on 8 vCPUs (AMD EPYC).", "rev-vdW-DF2 points that settle a minimum, and its search for lower states, in the DFT code (97 atoms): 744 s on 16 vCPUs (Intel Xeon).", "rev-vdW-DF2 points that settle a saddle, and its search for lower states, in the DFT code (97 atoms): 586 s on 16 vCPUs (AMD EPYC).", "PBEsol relaxation of a clean slab, 2 runs (96 atoms): 11 to 59 s each on 16 vCPUs (AMD EPYC).", "PBEsol single point of a clean slab, with the search for lower states, in the DFT code (96 atoms): 64 s on 16 vCPUs (AMD EPYC).", "PBEsol states of a free atom in the DFT code (1 atoms): 33 s on 8 vCPUs (AMD EPYC).", "PBEsol points that settle a minimum, and its search for lower states, in the DFT code (97 atoms): 259 s on 16 vCPUs (AMD EPYC).", "PBEsol points that settle a saddle, and its search for lower states, in the DFT code (97 atoms): 1,262 s on 16 vCPUs (AMD EPYC).", "HSE06+D3(BJ) single point of a clean slab, with the search for lower states, in the DFT code (96 atoms): 37 s on one H200.", "HSE06+D3(BJ) states of a free atom in the DFT code (1 atoms): 86 s on 8 vCPUs (AMD EPYC).", "HSE06+D3(BJ) single point of a clean slab, for its band edges, in the DFT code (96 atoms): 11 s on one H200.", "HSE06+D3(BJ) single points, with the search for lower states, in the DFT code (97 atoms): 3,900 s on 32 vCPUs (Intel Xeon)."]}